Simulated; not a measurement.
{"formula": "Ba5SnTe6", "space_group": "C2/m", "property": "point defect", "of": {"defect": "Ba vacancy", "site": ["Ba", "2a", 0, 0, 0]}, "method": {"name": "HSE06 supercell at one k-point, with the atoms held where r²SCAN+rVV10 left them after a search in PBEsol, and corrected for its size", "program": "VASP 6.6.1, with our DFT code for the band gap and the permittivities, and pydefect 0.10.1 for the correction", "known_error": "This sort of defect wasn't checked systematically, but donors' levels deeper than 0.1 eV were 0.3 eV from measured ones on average, and anion vacancies' 0.5 eV; it binds localised holes less deeply than our study in r²SCAN, by up to 2 eV in the widest gaps."}, "notes": ["Charges from +4 to −2 were calculated, in a supercell of 48 atoms whose images lie 12.9 Å apart. There, at one mean-value k-point, away from Γ, VASP relaxed 30 defect structures with PBEsol, and then, with r²SCAN+rVV10, the best at each charge that the defect held. A relaxation stops, often at its first step in the second functional, once it is predicted to gain under 4 meV more in the first or 8 meV in the second, and that gain is counted. One that runs out of steps may have up to 50 meV left. The size correction (after Kumagai and Oba) uses a static permittivity of 24 to 33 by axis. Of three sites it is on the one that is lowest at a charge of −2, by 0.08 and 0.37 eV in PBEsol. Its other charges were started only there, and on another site its levels may differ.", "At a charge of 0 or above, the vacancy's holes can bond the anions around it in many ways. So further starting structures brought those anions together, or moved one towards the empty site. The most promising new structures, if any, were also relaxed in r²SCAN+rVV10, and count where it finds them clearly lower. A still lower one isn't ruled out.", "The remaining notes are on the crystal's structure and ground state.", "The gap in r²SCAN+rVV10 is typically 20 to 30% too narrow, by our tests.", "With spin–orbit coupling a gap in r²SCAN+rVV10 is usually too narrow, so it needn't be nearer the real one than the gap without."], "caution": "Some of these results are doubtful; see the notes after them.", "values": {"host_band_gap_eV": 2.3, "stable_charges": [4, 2, -2], "transition_levels": [{"charges": "+4/+2", "above_valence_band_eV": 0.48, "below_conduction_band_eV": 1.81}, {"charges": "+2/-2", "above_valence_band_eV": 0.56, "below_conduction_band_eV": 1.73}]}, "structure": {"cell": {"a": 8.472, "b": 14.67, "c": 8.472, "beta": 109.51}, "sites": [["Ba", "2a", 0, 0, 0], ["Ba", "4g", 0, 0.3315, 0], ["Ba", "4h", 0, 0.1661, 0.5], ["Sn", "2d", 0, 0.5, 0.5], ["Te", "4i", 0.2618, 0, 0.7429], ["Te", "8j", 0.2403, 0.34, 0.7414]], "relaxed_in": "r²SCAN+rVV10", "starting_structure": "a calculated one from the Alexandria database"}, "ground_state": {"method": "r²SCAN+rVV10", "program": "our DFT code", "energy_above_hull_meV_per_atom": 37, "magnetic_order": "none"}, "notes_on_the_results": {"notes": ["VASP then ran HSE06 on six of the defect's structures and on the perfect cell, with the atoms held. Those are the states that were stable in r²SCAN or might become so, and the hybrid hasn't tested any other charge. The valence-band top is the perfect cell's highest level, moved by r²SCAN's step from its k-point to the true top, and the gap of 2.3 eV is HSE06's by our DFT code. These values leave out spin–orbit coupling, which narrows the ground state's gap by 0.13 eV.", "As the Fermi level rises through the gap, the defect's charge goes from +4 to +2, then −2. (+4/+2) lies 0.48 eV above the valence-band top and 1.81 eV below the conduction-band bottom. It takes more than one electron at once (negative U), and there the charge +3 lies 0.13 eV higher. (+2/−2) lies 0.56 eV above the valence-band top and 1.73 eV below the conduction-band bottom. It takes more than one electron at once (negative U), and there the charge +1 lies 1.71 eV higher by a hydrogen-like estimate, 0 lies 0.19 eV higher and −1 lies 0.18 eV higher.", "Counting from the valence-band top, the study from r²SCAN+rVV10's energies, in the same gap, has (+4/+2) at 0.44 eV; (+2/−1) at 0.51 eV; (−1/−2) at 0.58 eV. That study's energy at a charge of −1 isn't plain r²SCAN's, whose self-interaction tends to spread a carrier. The trapped hole's energy is taken from its orbital, as calculated in the same structure without that carrier.", "At a charge of −2, its 6 nearest Te (at first 3.45 to 3.59 Å away) move by up to 0.2 Å outwards. At a charge of +2, one Te atom nearby moves 3.0 Å, into the empty site, and then has 4 Te at 2.98 to 3.35 Å. At a charge of +4, one Te atom nearby moves 3.9 Å, into the empty site, and then has 5 Te at 2.83 to 3.15 Å.", "With self-interaction taken out, the study in r²SCAN traps a hole 0.58 eV from the valence-band top, at a charge of −1. Methods can differ by half an eV or more on such a carrier, even on one structure.", "At a charge of +2 and +4 it has in effect become Te on Ba's site beside a vacancy of Te. No barrier to that change was calculated, so a plain vacancy may persist, with other levels. Only the nearest neighbours are listed, so longer bonds may be left out."]}, "run_times": {"this_property": ["Our DFT code, r²SCAN single point, 2 runs (12 atoms): 12 s (3×3×3 k-mesh) and 26 s (84 k-points) on 4 vCPUs (AMD EPYC).", "Our DFT code, r²SCAN single point with band energies, 2 runs (12 atoms, 3×3×3 k-mesh): 12 s (bands at 37 k-points) and 16 s (bands at 52 k-points) on 16 vCPUs (AMD EPYC).", "Our DFT code, r²SCAN single point with band energies (12 atoms, 3×3×3 k-mesh, bands at 10 k-points): 16 s on 4 vCPUs (AMD EPYC).", "Our DFT code, HSE06 single point with band energies, 2 runs (12 atoms, 3×3×3 k-mesh): 2.9 min (bands at 1 k-point) and 3.9 min (bands at 4 k-points) on 16 vCPUs (AMD EPYC).", "Our DFT code, r²SCAN single point with band energies (12 atoms, 36 k-points, bands at 4 k-points): 23 s on 4 vCPUs (AMD EPYC).", "Our DFT code, r²SCAN DFPT Γ-point phonons, permittivity and Born charges with their ground state (12 atoms, 32 k-points, further k-points of its own for the field's response): 67 s on 16 vCPUs (AMD EPYC).", "Our DFT code, r²SCAN DFPT Γ-point phonons with their ground state (12 atoms, 5×5×5 k-mesh): 1.8 min on 16 vCPUs (AMD EPYC).", "pydefect, finite-size charge corrections, 43 runs: 2 to 4 s each on 4 vCPUs, summing to 93 s.", "Its runs, timed or not, include those on the perfect crystal, and the semilocal search for the defect's structures."]}}